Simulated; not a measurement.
{"formula": "Th3Ge2", "space_group": "P4/mbm", "property": "electric field gradients and quadrupole couplings", "method": {"name": "r²SCAN", "program": "dft", "known_error": "In our tests on 74 crystals, 83 quadrupole couplings of various elements lay typically 10% from the measured ones, and within 25% four times in five, though small ones can be far off."}, "notes": ["The gradients are for atoms at rest. Vzz is the tensor's principal value of largest size. A coupling is the size of eQVzz/h, for the isotope's tabulated quadrupole moment Q (Stone, IAEA, INDC(NDS)-0833, 2021). A site's number counts its element's sites in the structure's order.", "Spin–orbit coupling is left out, which can move the gradients at and beside Th. In our tests it moved some heavy elements' by next to nothing, and Bi's in Bi₂Se₃ by over half.", "We haven't compared a gradient at Th1 and Th2 with measurement, so the known error doesn't cover it."], "caution": "Some of these results are doubtful; see the notes after them.", "values": {"sites": {"Th1": {"Vzz_1e21_V_per_m2": 34.6, "asymmetry": 0.0, "isotope": "229Th", "quadrupole_coupling_size_MHz": 2605, "highest_NQR_line_MHz": 781}, "Th2": {"Vzz_1e21_V_per_m2": 34.8, "asymmetry": 0.15, "isotope": "229Th", "quadrupole_coupling_size_MHz": 2616, "highest_NQR_line_MHz": 781}, "Ge": {"Vzz_1e21_V_per_m2": 7.73, "asymmetry": 0.06, "Vzz_axis": "at right angles to c (towards a neighbouring Ge)", "isotope": "73Ge", "quadrupole_coupling_size_MHz": 36.6, "highest_NQR_line_MHz": 6.1}}}, "structure": {"cell": {"a": 8, "c": 4.16}, "sites": [["Th", "2a", 0, 0, 0], ["Th", "4h", 0.1769, 0.6769, 0.5], ["Ge", "4g", 0.3789, 0.8789, 0]], "relaxed_in": "r²SCAN", "starting_structure": "a measured one from the Crystallography Open Database"}, "ground_state": {"method": "r²SCAN", "program": "dft", "energy_above_hull_meV_per_atom": 0, "magnetic_order": "none"}, "notes_on_the_results": {"notes": ["Among the atoms of Ge, Vzz lies along 2 different directions.", "By Löwdin's projections, Ge's p orbital along the axis of Vzz holds 0.88 electrons, and the two across it 1.03 each on average. These counts move charge from anions to cations, so they compare only between sites with like neighbours, and to about 0.03 electron. In our tests an imbalance of under 0.2 electron followed the gradient poorly.", "At Th1 and Th2, a coarser mesh of k-points may change the gradient by up to a quarter, or by 0.04 × 10²¹ V/m² where it is small."]}, "run_times": {"this_property": ["r²SCAN single point with electric field gradients, 2 runs (10 atoms): 8 s (704 k-points) and 22 s (1,536 k-points) on 16 vCPUs (AMD EPYC).", "r²SCAN single point (10 atoms, 350 k-points): 36 s on 4 vCPUs (AMD EPYC).", "Together these used 10 vCPU-minutes."]}}